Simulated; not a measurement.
{"formula": "C13H13NO3S", "space_group": "P2_1", "property": "refractive index and optical absorption", "method": {"name": "r²SCAN+rVV10 by independent particles, moved to HSE06's gap, without excitons, local fields, phonons or spin–orbit coupling", "program": "dft", "known_error": "In our tests on three crystals of molecules or rare-gas atoms the refractive index was 6 to 9% too high, partly because their relaxed cells are denser than the measured ones."}, "notes": ["The onsets rest on HSE06's gap, which is too narrow in such crystals, and leave out excitons, which lower a real edge and so take back much of that error, or reverse it. In our two tests, that gap lay 0.3 and 0.4 eV above the measured edge of absorption.", "Coordinates of k are in the reciprocal axes of the conventional cell.", "The remaining notes are on the crystal's structure and ground state.", "In a crystal of molecules, the gap in r²SCAN+rVV10 was typically 35 to 45% narrower than by G₀W₀ in our tests."], "structure": {"cell": {"a": 5.316, "b": 7.881, "c": 14.201, "beta": 94.62}, "sites": [["C", "2a", 0.0655, 0.0021, 0.2244], ["C", "2a", 0.0889, 0.853, 0.1738], ["C", "2a", 0.0742, 0.2182, 0.8133], ["C", "2a", 0.1234, 0.5184, 0.7139], ["C", "2a", 0.1685, 0.8841, 0.5284], ["C", "2a", 0.1872, 0, 0.6026], ["C", "2a", 0.2619, 0.2343, 0.7505], ["C", "2a", 0.2871, 0.3843, 0.7009], ["C", "2a", 0.3575, 0.7649, 0.5186], ["C", "2a", 0.3465, 0.1754, 0.0201], ["C", "2a", 0.3979, 0.9951, 0.6672], ["C", "2a", 0.4119, 0.376, 0.3412], ["C", "2a", 0.4332, 0.2617, 0.4157], ["H", "2a", 0.0033, 0.8877, 0.4784], ["H", "2a", 0.0387, 0.0916, 0.6104], ["H", "2a", 0.1459, 0.6368, 0.6767], ["H", "2a", 0.1917, 0.1071, 0.2145], ["H", "2a", 0.2302, 0.8398, 0.1235], ["H", "2a", 0.1795, 0.1909, 0.0588], ["H", "2a", 0.2498, 0.3757, 0.2898], ["H", "2a", 0.2852, 0.1691, 0.4227], ["H", "2a", 0.3435, 0.6742, 0.461], ["H", "2a", 0.3815, 0.2931, 0.9828], ["H", "2a", 0.4358, 0.3948, 0.6531], ["H", "2a", 0.4655, 0.0062, 0.9207], ["H", "2a", 0.4899, 0.6482, 0.9308], ["O", "2a", 0.0697, 0.885, 0.8242], ["O", "2a", 0.1559, 0.5556, 0.0615], ["O", "2a", 0.4329, 0.1044, 0.7429], ["N", "2a", 0.3091, 0.031, 0.9555], ["S", "2a", 0.0568, 0.0328, 0.883]], "relaxed_in": "r²SCAN+rVV10", "starting_structure": "a measured one from the Crystallography Open Database"}, "values": {"refractive_index_at_long_wavelengths": 1.75, "electronic_permittivity": 3.05, "refractive_index_at_589_nm": 1.79, "refractive_index_at_589_nm_by_polarisation": {"at 41° from c": 1.75, "at 37° from a": 1.79, "along b": 1.82}, "birefringence_at_long_wavelengths": 0.069, "birefringence_at_589_nm": 0.078, "abbe_number": 25, "onset_of_direct_absorption_at_1_per_μm_eV": 4.62, "onset_above_band_gap_eV": 0.02, "onset_of_direct_absorption_at_10_per_μm_eV": 4.74, "direct_absorption_at_589_nm_per_μm": 0, "efficiency_of_an_ideal_solar_cell_0.5_μm_thick_by_direct_absorption_percent": 0.0}, "ground_state": {"method": "r²SCAN+rVV10", "program": "dft", "energy_above_hull_meV_per_atom": 233, "magnetic_order": "none"}, "notes_on_the_results": {"notes": ["Every transition is moved up by 0.82 eV, which makes the least direct gap 4.61 eV, as in HSE06. That is also its band gap, to within 0.02 eV.", "The transition across r²SCAN+rVV10's least direct gap, at the zone-boundary point k = (0, 0, 0.5), is weak: its Kane energy 2|p|²/m is 0.22 eV, as a mean over polarisations. The first transition at that point whose mean Kane energy is 1 eV or more lies 1.14 eV higher.", "The polarisations' onsets lie close together: their spread, from where one reaches 1 per μm to where all do, is 0.06 eV.", "Up to 12 eV, the mean ε₂, smoothed by 0.1 eV, has peaks of 0.93 at 4.8 eV and 6.0 at 6.0 eV."]}, "run_times": {"this_property": ["HSE06 single point with band energies (62 atoms, 18 k-points, bands at 7 k-points): 49 s on 32 vCPUs (Intel Xeon).", "r²SCAN+rVV10 single point with independent-particle optics (62 atoms, 30 k-points, 240 bands, k·p interpolation between the k-points): 1.8 min on 16 vCPUs (Intel Xeon).", "r²SCAN+rVV10 single point with independent-particle optics (62 atoms, 30 k-points, 1 k-point for the optics, 93 empty bands): 52 s on 16 vCPUs (Intel Xeon).", "Together these used 69 vCPU-minutes."]}}